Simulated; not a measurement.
{"series": "dissociative adsorption, as the strain changes (reaction: Ge₂H₆(g) → GeH₃* + GeH₃*; crystal: Si₀.₂₅Ge₀.₇₅; face: (001)-2×1; cover of the other sites: H; at the two atoms of one dimer (bare Si and bare Si))", "what_changes": "the strain", "about": "These values are gathered from the members' own records, and the series may have further members that aren't given here. A pair of members is compared in the methods that have both. The methods disagree on it if two put it in opposite orders, each by more than any stated margin, and it's otherwise too close to tell if one is within that margin. Signs are counted likewise. A percentage is null where the mean size is within the margin. Agreement between methods doesn't show that they're right.", "quantities": [{"quantity": "the barrier from the lowest earlier minimum on the surface to the saddle, in eV", "methods_and_checks": ["Plane-wave PAW DFT on slabs in the DFT code, with no zero-point terms. A learned potential proposed the structures, r²SCAN+rVV10 converged them, and any other method is a single point on those. This sort of step missed our check against measurements. Against 3 measured activation energies of hydrides' and HCl's sticking on Si(001) and Ge(001), with zero-point terms added and the lowest of our mechanisms for each, r²SCAN+rVV10 was off by 0.33 eV on average (98% of their mean size), and too low in each. On the same structures the error was 0.26 eV (77%) in HSE06-D3(BJ), 0.21 eV (62%) in rev-vdW-DF2, 0.19 eV (57%) in RPBE. An apparent activation energy of sticking is only a rough measure of the saddle's energy from the gas. RPBE has no dispersion term, so can put a state that dispersion binds, as it does a large adsorbed molecule, far too high. The methods' agreement is therefore also counted without it. A value “on a cluster” is a hybrid's on the slab, corrected to the named method on a cluster that is cut from it, and so isn't independent of that hybrid's."], "members": [{"member": "that of growth on Si", "note": "Its own record lists a doubt.", "r²SCAN+rVV10": 0.62, "HSE06-D3(BJ)": 0.55, "rev-vdW-DF2": 0.62, "RPBE": 0.77, "ωB97M-V on a cluster": 0.61}, {"member": "none", "note": "Its own record lists a doubt.", "r²SCAN+rVV10": 0.65, "HSE06-D3(BJ)": 0.7, "rev-vdW-DF2": 0.63, "RPBE": 0.48, "ωB97M-V on a cluster": 0.87}], "agreement": {"margin": 0.03, "all methods but RPBE and ωB97M-V on a cluster": {"on_each_member's_sign": {"agree": 2, "disagree": 0}, "on_each_pair's_order": {"agree": 0, "disagree": 0, "too_close_to_tell": 1}}, "all methods": {"on_each_member's_sign": {"agree": 2, "disagree": 0}, "on_each_pair's_order": {"agree": 0, "disagree": 1}}, "HSE06-D3(BJ) against r²SCAN+rVV10": {"on_each_member's_sign": {"agree": 2, "disagree": 0}, "on_each_pair's_order": {"agree": 0, "disagree": 0, "too_close_to_tell": 1}, "mean_difference": -0.01, "mean_absolute_difference_as_percent_of_the_mean_size": 9.4, "mean_absolute_difference_in_changes_between_members_as_percent_of_their_mean_size": 400.0}, "rev-vdW-DF2 against r²SCAN+rVV10": {"on_each_member's_sign": {"agree": 2, "disagree": 0}, "on_each_pair's_order": {"agree": 0, "disagree": 0, "too_close_to_tell": 1}, "mean_difference": -0.01, "mean_absolute_difference_as_percent_of_the_mean_size": 1.6, "mean_absolute_difference_in_changes_between_members_as_percent_of_their_mean_size": 66.7}, "RPBE against r²SCAN+rVV10": {"on_each_member's_sign": {"agree": 2, "disagree": 0}, "on_each_pair's_order": {"agree": 0, "disagree": 0, "too_close_to_tell": 1}, "mean_difference": -0.01, "mean_absolute_difference_as_percent_of_the_mean_size": 25.2, "mean_absolute_difference_in_changes_between_members_as_percent_of_their_mean_size": 1066.7}, "ωB97M-V on a cluster against r²SCAN+rVV10": {"on_each_member's_sign": {"agree": 2, "disagree": 0}, "on_each_pair's_order": {"agree": 0, "disagree": 0, "too_close_to_tell": 1}, "mean_difference": 0.105, "mean_absolute_difference_as_percent_of_the_mean_size": 18.1, "mean_absolute_difference_in_changes_between_members_as_percent_of_their_mean_size": 766.7}}}, {"quantity": "the largest rise on the whole way from the reactants to the products, any desorption included, in eV", "methods_and_checks": ["Plane-wave PAW DFT on slabs in the DFT code, with no zero-point terms. A learned potential proposed the structures, r²SCAN+rVV10 converged them, and any other method is a single point on those. This sort of step missed our check against measurements. Against 3 measured activation energies of hydrides' and HCl's sticking on Si(001) and Ge(001), with zero-point terms added and the lowest of our mechanisms for each, r²SCAN+rVV10 was off by 0.33 eV on average (98% of their mean size), and too low in each. On the same structures the error was 0.26 eV (77%) in HSE06-D3(BJ), 0.21 eV (62%) in rev-vdW-DF2, 0.19 eV (57%) in RPBE. An apparent activation energy of sticking is only a rough measure of the saddle's energy from the gas. RPBE has no dispersion term, so can put a state that dispersion binds, as it does a large adsorbed molecule, far too high. The methods' agreement is therefore also counted without it. A value “on a cluster” is a hybrid's on the slab, corrected to the named method on a cluster that is cut from it, and so isn't independent of that hybrid's."], "members": [{"member": "that of growth on Si", "note": "Its own record lists a doubt.", "r²SCAN+rVV10": 0.62, "HSE06-D3(BJ)": 0.55, "rev-vdW-DF2": 0.62, "RPBE": 1.0, "ωB97M-V on a cluster": 0.61}, {"member": "none", "note": "Its own record lists a doubt.", "r²SCAN+rVV10": 0.65, "HSE06-D3(BJ)": 0.7, "rev-vdW-DF2": 0.63, "RPBE": 0.69, "ωB97M-V on a cluster": 0.87}], "agreement": {"margin": 0.03, "all methods but RPBE and ωB97M-V on a cluster": {"on_each_member's_sign": {"agree": 2, "disagree": 0}, "on_each_pair's_order": {"agree": 0, "disagree": 0, "too_close_to_tell": 1}}, "all methods": {"on_each_member's_sign": {"agree": 2, "disagree": 0}, "on_each_pair's_order": {"agree": 0, "disagree": 1}}, "HSE06-D3(BJ) against r²SCAN+rVV10": {"on_each_member's_sign": {"agree": 2, "disagree": 0}, "on_each_pair's_order": {"agree": 0, "disagree": 0, "too_close_to_tell": 1}, "mean_difference": -0.01, "mean_absolute_difference_as_percent_of_the_mean_size": 9.4, "mean_absolute_difference_in_changes_between_members_as_percent_of_their_mean_size": 400.0}, "rev-vdW-DF2 against r²SCAN+rVV10": {"on_each_member's_sign": {"agree": 2, "disagree": 0}, "on_each_pair's_order": {"agree": 0, "disagree": 0, "too_close_to_tell": 1}, "mean_difference": -0.01, "mean_absolute_difference_as_percent_of_the_mean_size": 1.6, "mean_absolute_difference_in_changes_between_members_as_percent_of_their_mean_size": 66.7}, "RPBE against r²SCAN+rVV10": {"on_each_member's_sign": {"agree": 2, "disagree": 0}, "on_each_pair's_order": {"agree": 0, "disagree": 0, "too_close_to_tell": 1}, "mean_difference": 0.21, "mean_absolute_difference_as_percent_of_the_mean_size": 33.1, "mean_absolute_difference_in_changes_between_members_as_percent_of_their_mean_size": 1133.3}, "ωB97M-V on a cluster against r²SCAN+rVV10": {"on_each_member's_sign": {"agree": 2, "disagree": 0}, "on_each_pair's_order": {"agree": 0, "disagree": 0, "too_close_to_tell": 1}, "mean_difference": 0.105, "mean_absolute_difference_as_percent_of_the_mean_size": 18.1, "mean_absolute_difference_in_changes_between_members_as_percent_of_their_mean_size": 766.7}}}, {"quantity": "the saddle's energy from the gas, in eV", "methods_and_checks": ["Plane-wave PAW DFT on slabs in the DFT code, with no zero-point terms. A learned potential proposed the structures, r²SCAN+rVV10 converged them, and any other method is a single point on those. This sort of step missed our check against measurements. Against 3 measured activation energies of hydrides' and HCl's sticking on Si(001) and Ge(001), with zero-point terms added and the lowest of our mechanisms for each, r²SCAN+rVV10 was off by 0.33 eV on average (98% of their mean size), and too low in each. On the same structures the error was 0.26 eV (77%) in HSE06-D3(BJ), 0.21 eV (62%) in rev-vdW-DF2, 0.19 eV (57%) in RPBE. An apparent activation energy of sticking is only a rough measure of the saddle's energy from the gas. RPBE has no dispersion term, so can put a state that dispersion binds, as it does a large adsorbed molecule, far too high. The methods' agreement is therefore also counted without it. A value “on a cluster” is a hybrid's on the slab, corrected to the named method on a cluster that is cut from it, and so isn't independent of that hybrid's."], "members": [{"member": "that of growth on Si", "note": "Its own record lists a doubt.", "r²SCAN+rVV10": 0.08, "HSE06-D3(BJ)": -0.21, "rev-vdW-DF2": 0.12, "RPBE": 1.0, "ωB97M-V on a cluster": -0.06}, {"member": "none", "note": "Its own record lists a doubt.", "r²SCAN+rVV10": 0.12, "HSE06-D3(BJ)": -0.01, "rev-vdW-DF2": 0.13, "RPBE": 0.69, "ωB97M-V on a cluster": 0.22}], "agreement": {"margin": 0.03, "all methods but RPBE and ωB97M-V on a cluster": {"on_each_member's_sign": {"agree": 0, "disagree": 1, "too_close_to_tell": 1}, "on_each_pair's_order": {"agree": 0, "disagree": 0, "too_close_to_tell": 1}}, "all methods": {"on_each_member's_sign": {"agree": 0, "disagree": 1, "too_close_to_tell": 1}, "on_each_pair's_order": {"agree": 0, "disagree": 1}}, "HSE06-D3(BJ) against r²SCAN+rVV10": {"on_each_member's_sign": {"agree": 0, "disagree": 1, "too_close_to_tell": 1}, "on_each_pair's_order": {"agree": 1, "disagree": 0}, "mean_difference": -0.21, "mean_absolute_difference_as_percent_of_the_mean_size": 210.0, "mean_absolute_difference_in_changes_between_members_as_percent_of_their_mean_size": 400.0}, "rev-vdW-DF2 against r²SCAN+rVV10": {"on_each_member's_sign": {"agree": 2, "disagree": 0}, "on_each_pair's_order": {"agree": 0, "disagree": 0, "too_close_to_tell": 1}, "mean_difference": 0.025, "mean_absolute_difference_as_percent_of_the_mean_size": 25.0, "mean_absolute_difference_in_changes_between_members_as_percent_of_their_mean_size": 75.0}, "RPBE against r²SCAN+rVV10": {"on_each_member's_sign": {"agree": 2, "disagree": 0}, "on_each_pair's_order": {"agree": 0, "disagree": 1}, "mean_difference": 0.745, "mean_absolute_difference_as_percent_of_the_mean_size": 745.0, "mean_absolute_difference_in_changes_between_members_as_percent_of_their_mean_size": 875.0}, "ωB97M-V on a cluster against r²SCAN+rVV10": {"on_each_member's_sign": {"agree": 1, "disagree": 1}, "on_each_pair's_order": {"agree": 1, "disagree": 0}, "mean_difference": -0.02, "mean_absolute_difference_as_percent_of_the_mean_size": 120.0, "mean_absolute_difference_in_changes_between_members_as_percent_of_their_mean_size": 600.0}}}, {"quantity": "the adsorption energy, in eV", "methods_and_checks": ["Plane-wave PAW DFT on slabs in the DFT code, with no zero-point terms. A learned potential proposed the structures, r²SCAN+rVV10 converged them, and any other method is a single point on those. This sort of step missed our check against measurements. Against 3 measured activation energies of hydrides' and HCl's sticking on Si(001) and Ge(001), with zero-point terms added and the lowest of our mechanisms for each, r²SCAN+rVV10 was off by 0.33 eV on average (98% of their mean size), and too low in each. On the same structures the error was 0.26 eV (77%) in HSE06-D3(BJ), 0.21 eV (62%) in rev-vdW-DF2, 0.19 eV (57%) in RPBE. An apparent activation energy of sticking is only a rough measure of the saddle's energy from the gas. RPBE has no dispersion term, so can put a state that dispersion binds, as it does a large adsorbed molecule, far too high. The methods' agreement is therefore also counted without it. A value “on a cluster” is a hybrid's on the slab, corrected to the named method on a cluster that is cut from it, and so isn't independent of that hybrid's."], "members": [{"member": "that of growth on Si", "note": "Its own record lists a doubt.", "r²SCAN+rVV10": -0.55, "HSE06-D3(BJ)": -0.75, "rev-vdW-DF2": -0.5, "RPBE": 0.24, "ωB97M-V on a cluster": -0.67}, {"member": "none", "note": "Its own record lists a doubt.", "r²SCAN+rVV10": -0.53, "HSE06-D3(BJ)": -0.72, "rev-vdW-DF2": -0.5, "RPBE": 0.21, "ωB97M-V on a cluster": -0.65}], "agreement": {"margin": 0.03, "all methods but RPBE and ωB97M-V on a cluster": {"on_each_member's_sign": {"agree": 2, "disagree": 0}, "on_each_pair's_order": {"agree": 0, "disagree": 0, "too_close_to_tell": 1}}, "all methods": {"on_each_member's_sign": {"agree": 0, "disagree": 2}, "on_each_pair's_order": {"agree": 0, "disagree": 0, "too_close_to_tell": 1}}, "HSE06-D3(BJ) against r²SCAN+rVV10": {"on_each_member's_sign": {"agree": 2, "disagree": 0}, "on_each_pair's_order": {"agree": 0, "disagree": 0, "too_close_to_tell": 1}, "mean_difference": -0.195, "mean_absolute_difference_as_percent_of_the_mean_size": 36.1, "mean_absolute_difference_in_changes_between_members_as_percent_of_their_mean_size": null}, "rev-vdW-DF2 against r²SCAN+rVV10": {"on_each_member's_sign": {"agree": 2, "disagree": 0}, "on_each_pair's_order": {"agree": 0, "disagree": 0, "too_close_to_tell": 1}, "mean_difference": 0.04, "mean_absolute_difference_as_percent_of_the_mean_size": 7.4, "mean_absolute_difference_in_changes_between_members_as_percent_of_their_mean_size": null}, "RPBE against r²SCAN+rVV10": {"on_each_member's_sign": {"agree": 0, "disagree": 2}, "on_each_pair's_order": {"agree": 0, "disagree": 0, "too_close_to_tell": 1}, "mean_difference": 0.765, "mean_absolute_difference_as_percent_of_the_mean_size": 141.7, "mean_absolute_difference_in_changes_between_members_as_percent_of_their_mean_size": null}, "ωB97M-V on a cluster against r²SCAN+rVV10": {"on_each_member's_sign": {"agree": 2, "disagree": 0}, "on_each_pair's_order": {"agree": 0, "disagree": 0, "too_close_to_tell": 1}, "mean_difference": -0.12, "mean_absolute_difference_as_percent_of_the_mean_size": 22.2, "mean_absolute_difference_in_changes_between_members_as_percent_of_their_mean_size": null}}}, {"quantity": "the reaction energy, in eV", "methods_and_checks": ["Plane-wave PAW DFT on slabs in the DFT code, with no zero-point terms. A learned potential proposed the structures, r²SCAN+rVV10 converged them, and any other method is a single point on those. This sort of step missed our check against measurements. Against 3 measured activation energies of hydrides' and HCl's sticking on Si(001) and Ge(001), with zero-point terms added and the lowest of our mechanisms for each, r²SCAN+rVV10 was off by 0.33 eV on average (98% of their mean size), and too low in each. On the same structures the error was 0.26 eV (77%) in HSE06-D3(BJ), 0.21 eV (62%) in rev-vdW-DF2, 0.19 eV (57%) in RPBE. An apparent activation energy of sticking is only a rough measure of the saddle's energy from the gas. RPBE has no dispersion term, so can put a state that dispersion binds, as it does a large adsorbed molecule, far too high. The methods' agreement is therefore also counted without it. A value “on a cluster” is a hybrid's on the slab, corrected to the named method on a cluster that is cut from it, and so isn't independent of that hybrid's."], "members": [{"member": "that of growth on Si", "note": "Its own record lists a doubt.", "r²SCAN+rVV10": -2.64, "HSE06-D3(BJ)": -2.86, "rev-vdW-DF2": -2.34, "RPBE": -1.73, "ωB97M-V on a cluster": -2.77}, {"member": "none", "note": "Its own record lists a doubt.", "r²SCAN+rVV10": -2.62, "HSE06-D3(BJ)": -2.83, "rev-vdW-DF2": -2.36, "RPBE": -1.81}], "agreement": {"margin": 0.03, "all methods but RPBE and ωB97M-V on a cluster": {"on_each_member's_sign": {"agree": 2, "disagree": 0}, "on_each_pair's_order": {"agree": 0, "disagree": 0, "too_close_to_tell": 1}}, "all methods": {"on_each_member's_sign": {"agree": 2, "disagree": 0}, "on_each_pair's_order": {"agree": 0, "disagree": 0, "too_close_to_tell": 1}}, "HSE06-D3(BJ) against r²SCAN+rVV10": {"on_each_member's_sign": {"agree": 2, "disagree": 0}, "on_each_pair's_order": {"agree": 0, "disagree": 0, "too_close_to_tell": 1}, "mean_difference": -0.215, "mean_absolute_difference_as_percent_of_the_mean_size": 8.2, "mean_absolute_difference_in_changes_between_members_as_percent_of_their_mean_size": null}, "rev-vdW-DF2 against r²SCAN+rVV10": {"on_each_member's_sign": {"agree": 2, "disagree": 0}, "on_each_pair's_order": {"agree": 0, "disagree": 0, "too_close_to_tell": 1}, "mean_difference": 0.28, "mean_absolute_difference_as_percent_of_the_mean_size": 10.6, "mean_absolute_difference_in_changes_between_members_as_percent_of_their_mean_size": null}, "RPBE against r²SCAN+rVV10": {"on_each_member's_sign": {"agree": 2, "disagree": 0}, "on_each_pair's_order": {"agree": 0, "disagree": 0, "too_close_to_tell": 1}, "mean_difference": 0.86, "mean_absolute_difference_as_percent_of_the_mean_size": 32.7, "mean_absolute_difference_in_changes_between_members_as_percent_of_their_mean_size": null}}}]}